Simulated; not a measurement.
{"series": "Loss of X from Ga(NMe2)2X as a radical, in the gas", "what_changes": "the ligand X", "about": "These values are gathered from the members' own records, and the series may have further members that aren't given here. A pair of members is compared in the methods that have both. The methods disagree on it if two put it in opposite orders, each by more than any stated margin, and it's otherwise too close to tell if one is within that margin. Signs are counted likewise. A percentage is null where the mean size is within the margin. Agreement between methods doesn't show that they're right.", "quantities": [{"quantity": "the reaction's enthalpy at 298 K, in kJ/mol", "methods_and_checks": ["Single points, in Gaussian bases, on PBE0-D3(BJ) structures, with shared vibrational and spin–orbit terms. CCSD(T) is in a triple-zeta basis, with MP2's correction to quadruple zeta. A member may never have been made. The check that follows covers only the members that are marked as within it. On 36 measured main-group bond enthalpies (nearly all to H, halogens or alkyls, and none of them to Ga or In), ωB97M-V is off by a mean of 10 kJ/mol (3.1%), and passes the marks that were set beforehand."], "members": [{"member": "GaH(NMe2)2 (X = H)", "ωB97M-V": 345.4, "PBE0-D3(BJ)": 330.1, "r²SCAN-D4": 328.5, "ωB97M(2)": 346.5, "CCSD(T)": 349.4}, {"member": "GaMe(NMe2)2 (X = Me)", "ωB97M-V": 324.6, "PBE0-D3(BJ)": 312.0, "r²SCAN-D4": 291.7, "ωB97M(2)": 327.2, "CCSD(T)": 325.8}, {"member": "GaCl(NMe2)2 (X = Cl)", "ωB97M-V": 443.8, "PBE0-D3(BJ)": 436.2, "r²SCAN-D4": 430.6, "ωB97M(2)": 444.1, "CCSD(T)": 442.1}, {"member": "Ga(NH2)(NMe2)2 (X = NH2, amido)", "ωB97M-V": 370.2, "PBE0-D3(BJ)": 355.6, "r²SCAN-D4": 340.6, "ωB97M(2)": 374.5, "CCSD(T)": 373.3}, {"member": "Ga(NMe2)3 (X = NMe2, dimethylamido)", "ωB97M-V": 309.8, "PBE0-D3(BJ)": 293.3, "r²SCAN-D4": 276.2, "ωB97M(2)": 317.2, "CCSD(T)": 320.3}, {"member": "Ga(NMe2)2(OH) (X = OH, hydroxo)", "ωB97M-V": 434.9, "PBE0-D3(BJ)": 419.9, "r²SCAN-D4": 414.2, "ωB97M(2)": 441.3, "CCSD(T)": 442.6}, {"member": "Ga(NMe2)2(OiPr) (X = OiPr, isopropoxo)", "ωB97M-V": 380.8, "PBE0-D3(BJ)": 362.0, "r²SCAN-D4": 351.9, "ωB97M(2)": 389.3, "CCSD(T)": 395.4}], "agreement": {"margin": 4.0, "all methods": {"on_each_member's_sign": {"agree": 7, "disagree": 0}, "on_each_pair's_order": {"agree": 20, "disagree": 0, "too_close_to_tell": 1}}, "PBE0-D3(BJ) against ωB97M-V": {"on_each_member's_sign": {"agree": 7, "disagree": 0}, "on_each_pair's_order": {"agree": 21, "disagree": 0}, "mean_difference": -14.3, "mean_absolute_difference_as_percent_of_the_mean_size": 3.8, "mean_absolute_difference_in_changes_between_members_as_percent_of_their_mean_size": 6.4}, "r²SCAN-D4 against ωB97M-V": {"on_each_member's_sign": {"agree": 7, "disagree": 0}, "on_each_pair's_order": {"agree": 21, "disagree": 0}, "mean_difference": -25.1, "mean_absolute_difference_as_percent_of_the_mean_size": 6.7, "mean_absolute_difference_in_changes_between_members_as_percent_of_their_mean_size": 15.5}, "ωB97M(2) against ωB97M-V": {"on_each_member's_sign": {"agree": 7, "disagree": 0}, "on_each_pair's_order": {"agree": 20, "disagree": 0, "too_close_to_tell": 1}, "mean_difference": 4.37, "mean_absolute_difference_as_percent_of_the_mean_size": 1.2, "mean_absolute_difference_in_changes_between_members_as_percent_of_their_mean_size": 6.2}, "CCSD(T) against ωB97M-V": {"on_each_member's_sign": {"agree": 7, "disagree": 0}, "on_each_pair's_order": {"agree": 20, "disagree": 0, "too_close_to_tell": 1}, "mean_difference": 5.63, "mean_absolute_difference_as_percent_of_the_mean_size": 1.6, "mean_absolute_difference_in_changes_between_members_as_percent_of_their_mean_size": 11.0}}}, {"quantity": "the length of the bond that breaks, in Å", "methods_and_checks": ["Relaxed in PBE0-D3(BJ), in the DFT code. On 33 measured gas-phase bond lengths, PBE0-D3(BJ) is off by a mean of 0.009 Å (0.5%), and passes the marks that were set beforehand."], "members": [{"member": "GaH(NMe2)2 (X = H)", "PBE0-D3(BJ)": 1.542}, {"member": "GaMe(NMe2)2 (X = Me)", "PBE0-D3(BJ)": 1.949}, {"member": "GaCl(NMe2)2 (X = Cl)", "PBE0-D3(BJ)": 2.145}, {"member": "Ga(NH2)(NMe2)2 (X = NH2, amido)", "PBE0-D3(BJ)": 1.819}, {"member": "Ga(NMe2)3 (X = NMe2, dimethylamido)", "PBE0-D3(BJ)": 1.816}, {"member": "Ga(NMe2)2(OH) (X = OH, hydroxo)", "PBE0-D3(BJ)": 1.786}, {"member": "Ga(NMe2)2(OiPr) (X = OiPr, isopropoxo)", "PBE0-D3(BJ)": 1.783}]}]}